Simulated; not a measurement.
{"formula": "Y4IrInGe4", "space_group": "C2/m", "property": "Mössbauer parameters", "of": {"nucleus": "193Ir"}, "method": {"name": "r²SCAN", "program": "dft", "known_error": "These runs use's own PAW data, which differ from the ground state's."}, "notes": ["Spin–orbit coupling is left out, which can move the gradients at and beside Ir and In. In our tests it moved some heavy elements' by next to nothing, and Bi's in Bi₂Se₃ by over half.", "Where the asymmetry is near 1, the signs and Vzz's axis say little."], "values": {"sites": {"Ir": {"isomer_shift_mm_per_s": -0.48, "quadrupole_splitting_mm_per_s": 2.37, "Vzz_1e21_V_per_m2": 13.9, "asymmetry": 0.83, "Vzz_axis": "along c"}}}, "structure": {"cell": {"a": 20.257, "b": 4.258, "c": 10.3, "beta": 104.82}, "sites": [["Y", "4i", 0.2784, 0, 0.1569], ["Y", "4i", 0.3719, 0, 0.5064], ["Y", "4i", 0.3725, 0, 0.8592], ["Y", "4i", 0.4576, 0, 0.2254], ["Ir", "4i", 0.241, 0, 0.607], ["In", "2a", 0, 0, 0], ["In", "2c", 0, 0, 0.5], ["Ge", "4i", 0.0623, 0, 0.2818], ["Ge", "4i", 0.1333, 0, 0.6906], ["Ge", "4i", 0.1462, 0, 0.9539], ["Ge", "4i", 0.1954, 0, 0.3514]], "relaxed_in": "r²SCAN", "starting_structure": "a guess, made by putting other elements into another crystal's structure, and relaxing or resizing it with learned potentials"}, "ground_state": {"method": "r²SCAN", "program": "dft", "energy_above_hull_meV_per_atom": 0, "magnetic_order": "none"}, "notes_on_the_results": {"notes": ["The parameters are for atoms at rest. Velocities are for the γ ray of 73 keV. The splitting has the sign of eQVzz, for the ground level's tabulated quadrupole moment Q of +751 mb (Stone, IAEA, INDC(NDS)-0833, 2021).", "By Löwdin's projections in the DFT code, Ir's d orbitals hold 8.09 electrons, and dxy + dx²−y² − (dxz + dyz)/2 − dz² is +0.06, with z along the axis of Vzz. These counts move charge from anions to cations, so they compare only between sites with like neighbours, and to about 0.03 electron. A positive imbalance makes Vzz more positive, but uneven p orbitals, which aren't counted, often outweigh it.", "The isomer shift is against Ir metal, from the density at the nucleus by a straight line that is fitted to the measured shifts of 7 sites. So few sites make the known error itself unsure, and five of them are complex ions, which we calculated in salts of our own choice."]}, "run_times": {"this_property": ["r²SCAN single point with electric field gradients (20 atoms, 525 k-points): 53 s on 16 vCPUs (Intel Xeon).", "r²SCAN single point with electric field gradients on a coarser k-mesh as a check (20 atoms, 225 k-points): 3.5 min on 4 vCPUs (Intel Xeon).", "r²SCAN single point (20 atoms, 225 k-points): 25 s on 16 vCPUs (AMD EPYC).", "Together these used 35 vCPU-minutes."]}}